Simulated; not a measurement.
{"material": "Tl(0001) on MgWO₄(−111) (wolframite structure)", "family": "metal films on oxides and halides", "design": {"metal": "Tl(0001)", "substrate": "MgWO4(-111)"}, "interface": "Tl(0001) on MgWO₄(−111) (wolframite structure)", "metal_structure": "hcp", "model": "A clean film on a clean face, at 0 K. It is strained to a common cell with at least six of its atoms to a layer, and never to a smaller one or a multiple of that, even where the two lattices match, so it usually meets the face at many different sites. The work of adhesion is the work to part them, or twice the metal's surface energy if that is less. The contact angle follows from it by the Young–Dupré equation.", "method": "r²SCAN+rVV10 with PAW at 450 eV, in the DFT code. The learned potential PET-MAD searched for the face's reconstruction and the film's placing, and DFT relaxed the lowest that it found, with the ceramic's lower half held and the film's outer layers rigid. There is no dipole correction. Each material's crystal and surface energy, and an insulator's band edges, were calculated once beforehand, and aren't among this design's timed runs.", "check_against_measurements": {"summary": "The work of adhesion was compared with published wetting, mostly read at second hand (Harding 1970, Ogino 1973, Li 1992, Gladkikh 2015, and others). Nearly all is of liquid drops, whose works were divided by 0.78, the median ratio of the liquids' measured tensions to the calculated surface energies. On 46 pairs, changes were 0.73 J/m² off, against 0.84 for predicting none, but changes of substrate alone were no better than predicting none, and Fe, Co and Ni on silica came out about 1 J/m² too low. So the least change is supported only for a change of metal. A single contact angle, fitted to all pairs, does better, at 0.60. Pairs that reacted in the laboratory were left out, though some are allowed here, such as Ti on MgO. The angle was not scored, and the height and the barrier are unchecked. Three pairs that were found later, on Y₂O₃ and BaTiO₃, were missed by 0.4 to 0.6 J/m², and leave those figures nearly as they are. Only 16 of the listed crystals were compared, so the rest are unchecked, as are films of Sb, Bi and compounds.", "properties": {"work of adhesion": {"bar": "missed, with an error in a change of 0.73 J/m² where at most 0.45 was allowed, and 73% of signs right where 80% were needed", "least_change_taken_as_resolved": "0.8 J/m²"}}, "failed": {"a work of adhesion's change between two substrates": "an error in a change of 0.68 J/m², against a bar of 0.45 and 0.60 for predicting no change"}}, "known_limit": "The work to part is the strained film's, while the metal's surface energy is the unstrained one. The contact angle, the cap on the work of adhesion and any interface energy therefore mix the two, and may be biased where the strain changes the film's area by over 5%, as it does in this cell. The size of that bias wasn't calculated.", "warnings": ["To fit the cell, the film is strained by over 7% in one direction, far more than a thick film would hold. The work to part is that strained film's, while the metal's surface energy, which sets the contact angle and caps the work of adhesion, is the unstrained one.", "A barrier below about 1 eV may be no barrier at all, since r²SCAN's Fermi level stops near its own conduction edge, which lies up to 0.8 eV below HSE06's.", "There is no Hubbard U, and no spin unless the metal is a magnet, so electrons that pass to the oxide's cations are poorly described."], "caution": "Some of these results are doubtful; see the notes after them.", "work_of_adhesion_J_per_m2": 0.4, "work_to_part_J_per_m2": 0.4, "work_to_part_before_sides_relax_J_per_m2": 0.48, "work_to_part_by_PET_MAD_J_per_m2": 0.23, "given_back_as_sides_relax_J_per_m2": {"film": 0.01, "ceramic": 0.07}, "contact_angle_degrees": 99, "metal_surface_energy_J_per_m2": 0.47, "ceramic_surface_energy_mean_of_both_faces_J_per_m2": 1.1, "first_layer_above_highest_ceramic_atom_angstrom": 2.11, "first_layer_to_nearest_ceramic_atom": {"Tl–O": {"least_angstrom": 2.7, "mean_angstrom": 3.04, "film_atoms": 12, "film_atoms_near_the_least": 6, "near_means_within_angstrom": 0.35}, "Tl–Mg": {"least_angstrom": 3.57, "mean_angstrom": 4.05, "film_atoms": 12, "film_atoms_near_the_least": 3, "near_means_within_angstrom": 0.35}, "Tl–W": {"least_angstrom": 3.51, "mean_angstrom": 4.01, "film_atoms": 12, "film_atoms_near_the_least": 3, "near_means_within_angstrom": 0.35}}, "in_the_top_angstrom_of_a_cell_of_the_bare_face": "5 O and 1 Mg", "area_angstrom2": 133.7, "film_principal_strains": [0.0765, -0.0183], "angle_as_laid_between_film_shortest_in_plane_bond_and_face_shortest_repeat_degrees": 8.6, "k_mesh": [4, 2, 1], "electron_barrier_with_HSE06_edges_eV": 0.46, "ceramic_HSE06_gap_on_its_mesh_eV": 4.88, "barrier_range_over_the_middle_atoms_eV": 1.04, "barrier_definition": "The bulk's HSE06 conduction edge, lined up on the electrostatic potential at the slab's middle atoms, less the slab's r²SCAN+rVV10 Fermi level. The range is the span of those atoms' line-ups. That span is between single sites of a thin, relaxed slab, and isn't the mean's error. In 173 test designs the innermost atoms alone moved the mean by at most about 0.25 eV.", "bulk_HSE06_and_r2SCAN_edges_seconds_on_16_CPUs": 31, "crystals": ["MgWO₄ is indexed in P2/c, with a = 4.668 Å, b = 5.663 Å, c = 4.911 Å, β = 90.5°, as DFT relaxed it. It started from the Crystallography Open Database's entry 9013903, which PET-MAD relaxed first."], "structure_relaxed_by_PET_MAD": {"cell_angstrom": [[3.202, 6.604, 0.0], [-17.041, 6.604, 0.0], [0.0, 0.0, 30.209]], "elements": ["O", "O", "O", "O", "O", "O", "O", "O", "O", "Mg", "Mg", "Mg", "W", "W", "W", "O", "O", "O", "O", "O", "O", "W", "W", "W", "Mg", "Mg", "Mg", "O", "O", "O", "O", "O", "O", "O", "O", "O", "O", "O", "O", "O", "O", "O", "O", "O", "O", "Mg", "Mg", "Mg", "W", "W", "W", "O", "O", "O", "O", "O", "O", "W", "W", "W", "Mg", "Mg", "Mg", "O", "O", "O", "O", "O", "O", "O", "O", "O", "O", "O", "O", "O", "O", "O", "O", "O", "O", "Mg", "Mg", "Mg", "W", "W", "W", "O", "O", "O", "O", "O", "O", "W", "W", "W", "Mg", "Mg", "Mg", "O", "O", "O", "O", "O", "O", "O", "O", "O", "Tl", "Tl", "Tl", "Tl", "Tl", "Tl", "Tl", "Tl", "Tl", "Tl", "Tl", "Tl", "Tl", "Tl", "Tl", "Tl", "Tl", "Tl", "Tl", "Tl", "Tl", "Tl", "Tl", "Tl", "Tl", "Tl", "Tl", "Tl", "Tl", "Tl", "Tl", "Tl", "Tl", "Tl", "Tl", "Tl", "Tl", "Tl", "Tl", "Tl", "Tl", "Tl", "Tl", "Tl", "Tl", "Tl", "Tl", "Tl"], "positions_angstrom": [[-4.333, 5.964, 5.558], [2.415, 5.964, 5.558], [-11.081, 5.964, 5.558], [-8.524, 5.843, 5.5], [-1.776, 5.843, 5.5], [-12.07, 12.447, 5.5], [-6.114, 7.992, 5.835], [-2.568, 1.388, 5.835], [-12.862, 7.992, 5.835], [-8.046, 7.885, 6.33], [-1.298, 7.885, 6.33], [-14.794, 7.885, 6.33], [-9.561, 4.795, 6.505], [-2.814, 4.795, 6.505], [-13.107, 11.399, 6.505], [-3.288, 8.4, 6.384], [0.258, 1.796, 6.384], [-10.036, 8.4, 6.384], [-7.716, 10.109, 6.311], [-4.17, 3.505, 6.311], [-14.464, 10.109, 6.311], [-4.747, 7.306, 6.677], [-1.201, 0.702, 6.677], [-11.494, 7.306, 6.677], [-6.141, 3.83, 6.902], [0.606, 3.83, 6.902], [-9.687, 10.434, 6.902], [-8.216, 3.82, 7.237], [-1.468, 3.82, 7.237], [-11.762, 10.424, 7.237], [-6.013, 5.784, 7.54], [0.734, 5.784, 7.54], [-12.761, 5.784, 7.54], [-10.007, 5.909, 7.842], [-3.259, 5.909, 7.842], [-13.553, 12.513, 7.842], [-7.768, 7.702, 8.379], [-1.02, 7.702, 8.379], [-14.516, 7.702, 8.379], [-5.078, 7.808, 8.526], [-1.533, 1.204, 8.526], [-11.826, 7.808, 8.526], [-5.964, 3.157, 8.833], [0.784, 3.157, 8.833], [-9.509, 9.761, 8.833], [-7.978, 3.1, 9.286], [-1.23, 3.1, 9.286], [-11.524, 9.704, 9.286], [-6.377, 6.345, 9.321], [0.371, 6.345, 9.321], [-13.125, 6.345, 9.321], [-6.79, 10.131, 9.45], [-3.245, 3.527, 9.45], [-13.538, 10.131, 9.45], [-7.736, 5.211, 9.581], [-0.989, 5.211, 9.581], [-11.282, 11.815, 9.581], [-8.147, 8.986, 9.709], [-4.602, 2.383, 9.707], [-14.894, 8.987, 9.708], [-9.739, 5.686, 9.802], [-2.995, 5.683, 9.8], [-13.286, 12.293, 9.798], [-5.03, 5.601, 10.262], [1.721, 5.605, 10.259], [-11.776, 5.604, 10.26], [-9.492, 7.571, 10.563], [-2.735, 7.568, 10.564], [-16.241, 7.576, 10.565], [-6.804, 7.639, 10.665], [-0.054, 7.64, 10.659], [-13.556, 7.638, 10.661], [-4.622, 9.406, 11.3], [-1.11, 2.796, 11.332], [-11.405, 9.4, 11.325], [-8.519, 9.58, 11.519], [-4.96, 2.972, 11.523], [-15.259, 9.581, 11.522], [-9.475, 5.001, 11.793], [-2.733, 5.008, 11.784], [-13.022, 11.617, 11.777], [-4.77, 4.901, 12.127], [1.998, 4.899, 12.122], [-11.504, 4.897, 12.123], [-3.032, 8.07, 12.394], [0.505, 1.477, 12.393], [-9.796, 8.079, 12.389], [-6.737, 5.277, 12.712], [0.034, 5.285, 12.677], [-10.266, 11.888, 12.688], [-4.493, 6.976, 12.74], [2.257, 6.978, 12.747], [-11.247, 6.974, 12.737], [-8.137, 4.059, 12.569], [-1.382, 4.1, 12.575], [-11.679, 10.698, 12.574], [-6.509, 7.282, 12.588], [0.249, 7.27, 12.566], [-13.253, 7.268, 12.571], [-8.399, 7.386, 13.22], [-1.633, 7.376, 13.222], [-15.137, 7.385, 13.218], [-5.902, 9.976, 13.868], [-2.306, 3.538, 13.959], [-12.619, 10.137, 13.944], [-6.608, 2.825, 13.52], [0.136, 2.839, 13.523], [-10.171, 9.44, 13.518], [-16.214, 12.612, 16.523], [-14.6, 15.817, 16.364], [-18.28, 15.318, 16.482], [-21.854, 14.891, 16.426], [-16.67, 18.657, 16.571], [-20.202, 18.097, 16.529], [-23.985, 17.586, 16.566], [-27.514, 16.918, 16.447], [-22.268, 20.796, 16.498], [-25.952, 20.365, 16.536], [-12.482, 13.078, 16.527], [-11.022, 16.462, 16.483], [-14.164, 12.124, 19.276], [-12.538, 15.356, 19.297], [-16.197, 14.872, 19.265], [-19.822, 14.324, 19.291], [-14.557, 18.121, 19.251], [-18.222, 17.587, 19.311], [-21.866, 17.088, 19.252], [-25.503, 16.456, 19.314], [-20.208, 20.367, 19.258], [-23.917, 19.848, 19.293], [-27.492, 19.226, 19.275], [-25.967, 22.604, 19.262], [-16.228, 12.67, 21.95], [-14.627, 15.972, 21.95], [-18.267, 15.422, 21.95], [-21.908, 14.871, 21.95], [-16.666, 18.724, 21.95], [-20.307, 18.173, 21.95], [-23.948, 17.623, 21.95], [-27.589, 17.072, 21.95], [-22.347, 20.925, 21.95], [-25.988, 20.374, 21.95], [-12.587, 13.22, 21.95], [-10.986, 16.522, 21.95], [-14.334, 11.936, 24.709], [-12.733, 15.238, 24.709], [-16.374, 14.688, 24.709], [-20.015, 14.137, 24.709], [-14.773, 17.99, 24.709], [-18.414, 17.439, 24.709], [-22.054, 16.889, 24.709], [-25.695, 16.339, 24.709], [-20.453, 20.191, 24.709], [-24.094, 19.641, 24.709], [-27.735, 19.09, 24.709], [-26.134, 22.392, 24.709]]}, "structure_relaxed_by_DFT": {"cell_angstrom": [[3.202, 6.604, 0.0], [-17.041, 6.604, 0.0], [0.0, 0.0, 30.209]], "elements": ["O", "O", "O", "O", "O", "O", "O", "O", "O", "Mg", "Mg", "Mg", "W", "W", "W", "O", "O", "O", "O", "O", "O", "W", "W", "W", "Mg", "Mg", "Mg", "O", "O", "O", "O", "O", "O", "O", "O", "O", "O", "O", "O", "O", "O", "O", "O", "O", "O", "Mg", "Mg", "Mg", "W", "W", "W", "O", "O", "O", "O", "O", "O", "W", "W", "W", "Mg", "Mg", "Mg", "O", "O", "O", "O", "O", "O", "O", "O", "O", "O", "O", "O", "O", "O", "O", "O", "O", "O", "Mg", "Mg", "Mg", "W", "W", "W", "O", "O", "O", "O", "O", "O", "W", "W", "W", "Mg", "Mg", "Mg", "O", "O", "O", "O", "O", "O", "O", "O", "O", "Tl", "Tl", "Tl", "Tl", "Tl", "Tl", "Tl", "Tl", "Tl", "Tl", "Tl", "Tl", "Tl", "Tl", "Tl", "Tl", "Tl", "Tl", "Tl", "Tl", "Tl", "Tl", "Tl", "Tl", "Tl", "Tl", "Tl", "Tl", "Tl", "Tl", "Tl", "Tl", "Tl", "Tl", "Tl", "Tl", "Tl", "Tl", "Tl", "Tl", "Tl", "Tl", "Tl", "Tl", "Tl", "Tl", "Tl", "Tl"], "positions_angstrom": [[-4.333, 5.964, 5.558], [2.415, 5.964, 5.558], [-11.081, 5.964, 5.558], [-8.524, 5.843, 5.5], [-1.776, 5.843, 5.5], [-12.07, 12.447, 5.5], [-6.114, 7.992, 5.835], [-2.568, 1.388, 5.835], [-12.862, 7.992, 5.835], [-8.046, 7.885, 6.33], [-1.298, 7.885, 6.33], [-14.794, 7.885, 6.33], [-9.561, 4.795, 6.505], [-2.814, 4.795, 6.505], [-13.107, 11.399, 6.505], [-3.288, 8.4, 6.384], [0.258, 1.796, 6.384], [-10.036, 8.4, 6.384], [-7.716, 10.109, 6.311], [-4.17, 3.505, 6.311], [-14.464, 10.109, 6.311], [-4.747, 7.306, 6.677], [-1.201, 0.702, 6.677], [-11.494, 7.306, 6.677], [-6.141, 3.83, 6.902], [0.606, 3.83, 6.902], [-9.687, 10.434, 6.902], [-8.216, 3.82, 7.237], [-1.468, 3.82, 7.237], [-11.762, 10.424, 7.237], [-6.013, 5.784, 7.54], [0.734, 5.784, 7.54], [-12.761, 5.784, 7.54], [-10.007, 5.909, 7.842], [-3.259, 5.909, 7.842], [-13.553, 12.513, 7.842], [-7.768, 7.702, 8.379], [-1.02, 7.702, 8.379], [-14.516, 7.702, 8.379], [-5.078, 7.808, 8.526], [-1.533, 1.204, 8.526], [-11.826, 7.808, 8.526], [-5.964, 3.157, 8.833], [0.784, 3.157, 8.833], [-9.509, 9.761, 8.833], [-7.978, 3.1, 9.286], [-1.23, 3.1, 9.286], [-11.524, 9.704, 9.286], [-6.377, 6.345, 9.321], [0.371, 6.345, 9.321], [-13.125, 6.345, 9.321], [-6.79, 10.131, 9.45], [-3.245, 3.527, 9.45], [-13.538, 10.131, 9.45], [-7.736, 5.211, 9.581], [-0.989, 5.211, 9.581], [-11.282, 11.815, 9.581], [-8.155, 8.983, 9.724], [-4.61, 2.385, 9.725], [-14.9, 8.981, 9.72], [-9.744, 5.63, 9.859], [-3.0, 5.668, 9.828], [-13.284, 12.25, 9.86], [-5.028, 5.583, 10.226], [1.71, 5.588, 10.249], [-11.786, 5.58, 10.235], [-9.466, 7.524, 10.507], [-2.712, 7.552, 10.521], [-16.243, 7.549, 10.52], [-6.768, 7.642, 10.649], [-0.034, 7.634, 10.651], [-13.54, 7.641, 10.654], [-4.428, 9.462, 11.246], [-1.085, 2.808, 11.265], [-11.218, 9.449, 11.23], [-8.526, 9.548, 11.494], [-4.934, 2.961, 11.513], [-15.31, 9.568, 11.489], [-9.566, 4.932, 11.869], [-2.773, 4.972, 11.766], [-13.094, 11.559, 11.864], [-4.865, 4.91, 12.139], [1.94, 4.882, 12.164], [-11.632, 4.886, 12.16], [-3.083, 8.078, 12.35], [0.444, 1.471, 12.342], [-9.844, 8.039, 12.327], [-6.816, 5.26, 12.672], [-0.028, 5.281, 12.687], [-10.382, 11.862, 12.686], [-4.498, 6.951, 12.664], [2.197, 6.987, 12.691], [-11.28, 6.945, 12.648], [-8.213, 3.956, 12.594], [-1.422, 4.06, 12.547], [-11.75, 10.55, 12.589], [-6.536, 7.415, 12.67], [0.192, 7.281, 12.608], [-13.289, 7.419, 12.683], [-8.477, 7.35, 13.196], [-1.687, 7.394, 13.204], [-15.24, 7.371, 13.203], [-6.08, 9.332, 13.412], [-2.393, 3.368, 13.845], [-12.868, 9.364, 13.415], [-6.649, 2.796, 13.545], [0.09, 2.835, 13.49], [-10.21, 9.385, 13.504], [-16.327, 12.616, 16.012], [-14.697, 15.866, 16.127], [-18.401, 15.434, 15.964], [-22.071, 14.867, 15.992], [-16.763, 18.756, 16.006], [-20.474, 18.164, 15.758], [-23.962, 17.68, 15.828], [-27.619, 17.177, 15.897], [-22.43, 21.009, 16.037], [-25.971, 20.433, 16.054], [-12.642, 13.17, 15.962], [-11.027, 16.478, 15.832], [-14.286, 12.055, 18.649], [-12.587, 15.348, 18.675], [-16.402, 14.755, 18.701], [-19.995, 14.253, 18.681], [-14.721, 18.096, 18.675], [-18.384, 17.571, 18.626], [-22.001, 17.032, 18.601], [-25.568, 16.539, 18.616], [-20.422, 20.255, 18.686], [-24.041, 19.754, 18.682], [-27.654, 19.236, 18.679], [-26.05, 22.577, 18.618], [-16.338, 12.679, 21.236], [-14.737, 15.981, 21.236], [-18.378, 15.43, 21.236], [-22.018, 14.88, 21.236], [-16.777, 18.732, 21.236], [-20.417, 18.182, 21.236], [-24.058, 17.632, 21.236], [-27.699, 17.081, 21.236], [-22.457, 20.934, 21.236], [-26.098, 20.383, 21.236], [-12.697, 13.229, 21.236], [-11.096, 16.531, 21.236], [-14.444, 11.945, 23.994], [-12.843, 15.247, 23.994], [-16.484, 14.697, 23.994], [-20.125, 14.146, 23.994], [-14.883, 17.999, 23.994], [-18.524, 17.448, 23.994], [-22.165, 16.898, 23.994], [-25.805, 16.348, 23.994], [-20.564, 20.2, 23.994], [-24.204, 19.65, 23.994], [-27.845, 19.099, 23.994], [-26.244, 22.401, 23.994]]}, "notes_on_the_results": {"warnings": ["The ceramic's top, from which the height is taken, is at its highest O, and 0.30 Å above the bare face's. Of the atoms in its outer 1 Å, 1 of 15 O has risen by 0.30 Å, 2 of 15 O have sunk by 0.13 Å and 1 of 3 Mg has sunk by 0.10 Å. The rest have kept their heights within 0.1 Å."]}, "run_times": ["search of a film's placings with PET-MAD (156 atoms): 184 s on 16 vCPUs (Intel Xeon).", "r²SCAN+rVV10 relaxation of a slab, 5 runs (48 to 156 atoms): 52 to 2,176 s each on 16 vCPUs (AMD EPYC).", "r²SCAN+rVV10 levels of a slab (156 atoms): 192 s on 16 vCPUs (AMD EPYC)."]}